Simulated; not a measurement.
{"formula": "ZrGeTe4", "space_group": "Cmc2_1", "property": "effective masses", "method": {"name": "r²SCAN+rVV10 without spin–orbit coupling or phonons, as the bare bands' conductivity masses, averaged over each edge's carriers at 300 K", "program": "The DFT code and BoltzTraP2 26.3.1", "known_error": "In our tests against HSE06 with spin–orbit coupling, r²SCAN's mean masses were 8% off for the electrons of 12 semiconductors and 13% off for the holes of nine, which were mostly too light."}, "notes": ["The layers lie in the ac plane.", "A carrier's mass is the harmonic mean over directions.", "The distance to the next band is the least at one k-point, among the states within 0.1 eV of the edge.", "Spin–orbit coupling on its heavy atoms can change the masses markedly.", "Coordinates of k are in the reciprocal axes of the conventional cell."], "caution": "The crystal's structure or ground state is in some doubt; see the notes after the results.", "structure": {"cell": {"a": 4.007, "b": 16.194, "c": 11.078}, "sites": [["Zr", "4a", 0, 0.1529, 0], ["Ge", "4a", 0, 0.2716, 0.1911], ["Te", "4a", 0, 0.1208, 0.7264], ["Te", "4a", 0, 0.2217, 0.4233], ["Te", "4a", 0, 0.3994, 0.6859], ["Te", "4a", 0, 0.4815, 0.4698]], "relaxed_in": "r²SCAN+rVV10", "starting_structure": "a measured one from the Crystallography Open Database"}, "values": {"electron_mass_mₑ": 0.41, "electron_masses_by_direction_mₑ": {"along a": 0.33, "along c": 0.43, "along b": 0.5}, "electron_mass_within_layers_mₑ": 0.37, "electron_density_of_states_mass_mₑ": 0.67, "effective_density_of_conduction_states_at_300_K_per_cm3": 1.4e+19, "conduction_bottom_at": "zone-boundary point k = (0, 0, 0.5)", "distance_to_the_next_conduction_band_eV": 0.0, "hole_mass_mₑ": 0.49, "hole_masses_by_direction_mₑ": {"along c": 0.31, "along b": 0.6, "along a": 0.84}, "hole_mass_within_layers_mₑ": 0.45, "hole_density_of_states_mass_mₑ": 0.52, "effective_density_of_valence_states_at_300_K_per_cm3": 9.5e+18, "valence_top_at": "zone-boundary point k = (0, 1, 0)", "distance_to_the_next_valence_band_eV": 0.14}, "ground_state": {"method": "r²SCAN+rVV10", "program": "dft", "energy_above_hull_meV_per_atom": 0, "magnetic_order": "none"}, "notes_on_the_results": {"notes": ["Two bands meet at the conduction bottom.", "The remaining notes are on the crystal's structure and ground state.", "In r²SCAN+rVV10, a gap as narrow as this crystal's is often half the real one, or less."]}, "run_times": {"this_property": ["r²SCAN+rVV10 single point with band energies, 6 runs (12 atoms, 81 k-points): from 24 s (bands at 34 k-points) to 42 s (bands at 320 k-points) on 16 vCPUs, summing to 3.4 min.", "BoltzTraP2, band interpolation and Boltzmann transport (12 atoms, 6 bands, 651 irreducible k-points): 11 s on 4 vCPUs (Intel Xeon).", "Together these used 55 vCPU-minutes."]}}